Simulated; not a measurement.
{"formula": "TiTa4Ir5", "space_group": "P4/mmm", "property": "plasma frequency and Fermi velocity", "method": {"name": "r²SCAN", "program": "The DFT code and BoltzTraP2 26.3.1", "known_error": "In our tests on 28 metals, its plasma frequencies missed the measured ones by 13% in the median and were mostly too high, most of all in the magnets Fe and FeSn, at 1.7 and 2.6 times the measured."}, "notes": ["BoltzTraP2 interpolated the bands from 364 irreducible k-points. The sums over the Fermi surface are at 300 K, without spin–orbit coupling. The plasma frequency is Drude's, unscreened. All electrons are taken to have one mean free path λ, which isn't calculated. Correlations that make electrons heavier are left out."], "structure": {"cell": {"a": 2.882, "c": 18.809}, "sites": [["Ti", "1a", 0, 0, 0], ["Ta", "2g", 0, 0, 0.1945], ["Ta", "2g", 0, 0, 0.3981], ["Ir", "1d", 0.5, 0.5, 0.5], ["Ir", "2h", 0.5, 0.5, 0.0901], ["Ir", "2h", 0.5, 0.5, 0.2967]], "relaxed_in": "r²SCAN", "starting_structure": "a calculated one from the Alexandria database"}, "values": {"plasma_frequency_eV": 6.28, "rms_fermi_velocity_1e5_m_per_s": 5.85, "resistivity_times_mean_free_path_1e-16_ohm_m2": 7.96, "lowest_plasma_frequency_eV": 5.17, "highest_plasma_frequency_eV": 6.77, "resistivity_times_mean_free_path_along_best_axis_1e-16_ohm_m2": 6.76, "resistivity_times_mean_free_path_along_worst_axis_1e-16_ohm_m2": 12.3}, "ground_state": {"method": "r²SCAN", "program": "dft", "energy_above_hull_meV_per_atom": 10, "magnetic_order": "none"}, "notes_on_the_results": {"notes": ["The plasma frequency is 6.77 eV in the ab plane and 5.17 along c, with a root mean square of 6.28. On their own k-mesh, these sums have 0.69 states per eV and atom at the Fermi level.", "The resistivity times λ is 6.76 × 10⁻¹⁶ Ω m² in the ab plane and 12.3 along c, with a harmonic mean of 7.96."]}, "run_times": {"this_property": ["r²SCAN single point with band energies (10 atoms, 392 k-points, bands at 70 k-points): 24 s on 4 vCPUs (AMD EPYC).", "r²SCAN single point with band energies, 4 runs (10 atoms, 392 k-points): from 9 s (bands at 155 k-points) to 18 s (bands at 320 k-points) on 16 vCPUs (AMD EPYC), summing to 61 s.", "BoltzTraP2, band interpolation and Boltzmann transport, 3 runs (10 atoms): from 10 s (14 bands, 70 irreducible k-points) to 15 s (15 bands, 364 irreducible k-points) on 4 vCPUs (AMD EPYC), summing to 37 s.", "Together these used 20 vCPU-minutes."]}}